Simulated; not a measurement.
{"formula": "Fe5Rh2Pd2", "space_group": "C2/m", "property": "magnetic ground state among collinear orders", "method": {"name": "r²SCAN", "program": "dft", "known_error": "On metals of V to Ni other than oxides and halides in our tests, it told rightly whether a magnet has a net moment or is an antiferromagnet in 82 of 96, made strong magnets' net moments 14% too large on average, and gave moments to 13 of 22 that have no magnetic order. Its competing phases and elements may have used any of our builds. Put on one zero, their energies agreed within 0.13 meV per atom in nine of ten, but about one magnetic run in fifty ended in another state."}, "notes": ["The moments are spins alone, and a site's is that within a sphere whose radius is about 0.4 of its atom's shortest bond.", "A label such as Fe1 counts that element's sites, in the structure's order.", "Moments that are too large can reverse the polarisation's sign, as they do in iron.", "r²SCAN puts the magnetic metals Cr, Fe and Co too low in energy beside many of their compounds, so one that has been made can seem unstable, most of all where that element is among its competing phases.", "In our tests r²SCAN made most magnetic metals' net moments too large, a few by over half. A weak moment can be several times too large, and even a large one may not be real."], "caution": "Some of these results are doubtful; see the notes after them.", "structure": {"cell": {"a": 22.688, "b": 4.056, "c": 2.647, "beta": 98.5}, "sites": [["Fe", "2a", 0, 0, 0], ["Fe", "4i", 0.222, 0, 1.1242], ["Fe", "4i", 0.4482, 0, 0.6082], ["Rh", "4i", 0.3273, 0, 0.5781], ["Pd", "4i", 0.1069, 0, 0.8351]], "relaxed_in": "r²SCAN", "starting_structure": "a calculated one from the Alexandria database"}, "values": {"magnetic_order": "ferromagnetic", "kind_of_order_is_decided_in_this_method": true, "net_moment_μB_per_formula_unit": 17.69, "magnetisation_T": 1.71, "site_moments_μB": {"Fe1": 2.98, "Fe2": 3.18, "Fe3": 3.1, "Rh": 0.98, "Pd": 0.39}, "spin_polarisation_at_fermi_level_percent": -60, "list_of_orders": [{"order": "parallel spins", "energy_meV_per_magnetic_atom": 0}, {"order": "spins opposed in none of the Fe1–Fe3 pairs at 2.49 Å, none of the Fe2–Fe2 pairs at 2.53 Å, all of the Fe2–Fe3 pairs at 4.51 Å and all of the Fe1–Fe2 pairs at 5.00 Å", "energy_meV_per_magnetic_atom": 32}, {"order": "spins opposed in none of the Fe1–Fe3 pairs at 2.49 Å, all of the Fe2–Fe2 pairs at 2.53 Å, none of the Fe2–Fe3 pairs at 4.51 Å and none of the Fe1–Fe2 pairs at 5.00 Å", "energy_meV_per_magnetic_atom": 81}, {"order": "spins opposed in all of the Fe1–Fe3 pairs at 2.49 Å, none of the Fe2–Fe2 pairs at 2.53 Å, none of the Fe2–Fe3 pairs at 4.51 Å and all of the Fe1–Fe2 pairs at 5.00 Å", "energy_meV_per_magnetic_atom": 194}]}, "ground_state": {"method": "r²SCAN", "program": "dft", "energy_above_hull_meV_per_atom": 136}, "notes_on_the_results": {"notes": ["By their coarse meshes of k-points, the list's energies can be several meV off.", "The polarisation is averaged over about 0.1 eV, and is negative since it favours the minority spin.", "This is the lowest state found from 31 collinear starts. The list's distances and energies, per Fe, are from rougher runs with fewer k-points, on the structure relaxed from parallel spins. With the two compared states relaxed and with the full k-points, the best other state lies 30 meV per Fe higher. The list leaves out further states, from +118 up.", "The ground state leaves out spin–orbit coupling, which is strong on Rh, and can change or remove the moments, and with them the order and any gap."]}}